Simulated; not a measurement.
{"formula": "MgHgZn2Se4", "space_group": "I-42m", "property": "self-trapping of a carrier as a small polaron", "of": {"carrier": "electron"}, "method": {"name": "r²SCAN+rVV10 supercell at one k-point, searched from several distortions in PBEsol, with the carrier's self-interaction avoided by taking its energy from an orbital of the distorted, neutral cell and its forces from a run with a twentieth of it, and corrected for the cell's size", "program": "VASP 6.6.1, with our DFT code for the permittivities, and pydefect 0.10.1 for the correction", "known_error": "In 34 cases in oxides and halides, of which only three were free holes, it agreed with measurement on whether a carrier traps itself."}, "notes": ["A starting distortion around a single atom was calculated for Hg and Zn, and for no other element.", "The values leave out spin–orbit coupling.", "The remaining notes are on the crystal's structure and ground state.", "The gap in r²SCAN+rVV10 is typically 20 to 30% too narrow, by our tests.", "With spin–orbit coupling a gap in r²SCAN+rVV10 is usually too narrow, so it needn't be nearer the real one than the gap without."], "values": {"trapping_energy_eV": 0.0}, "structure": {"cell": {"a": 5.789, "c": 11.845}, "sites": [["Mg", "2a", 0, 0, 0], ["Hg", "2b", 0, 0, 0.5], ["Zn", "4d", 0, 0.5, 0.25], ["Se", "8i", 0.2421, 0.2421, 0.1352]], "relaxed_in": "r²SCAN+rVV10", "starting_structure": "a calculated one from the Alexandria database"}, "ground_state": {"method": "r²SCAN+rVV10", "program": "our DFT code", "energy_above_hull_meV_per_atom": 29, "magnetic_order": "none"}, "notes_on_the_results": {"notes": ["The supercell has 48 atoms, and its images lie 10.9 Å apart. In that cell, at one mean-value k-point, away from Γ, VASP relaxed two starting distortions with PBEsol, in which none bound the electron, and then the likeliest of them with r²SCAN+rVV10. In r²SCAN+rVV10, at that k-point, the undistorted cell's lowest empty orbital is 59% on Se, 29% on Hg and 10% on Zn, counting only what lies within spheres about the atoms, which would miss much of it if it is s-like.", "No self-trapped electron was found. Held on a single Hg (one with 4 Se neighbours), it costs 0.94 eV more than a free electron at the conduction-band bottom, and is on the verge of spreading out. So the trapping energy is given as 0. A large polaron, wider than the cell, isn't ruled out."]}, "run_times": {"this_property": ["Our DFT code, r²SCAN single point, 2 runs (8 atoms): 5 s (75 k-points) and 17 s (200 k-points) on 4 vCPUs (AMD EPYC).", "Our DFT code, r²SCAN single point with band energies, 2 runs (8 atoms, 75 k-points): 11 s (bands at 3 k-points) and 13 s (bands at 49 k-points) on 4 vCPUs (AMD EPYC).", "Our DFT code, r²SCAN DFPT Γ-point phonons, permittivity and Born charges with their ground state (8 atoms, 147 k-points, further k-points of its own for the field's response): 54 s on 16 vCPUs (AMD EPYC).", "pydefect, finite-size charge corrections, 2 runs: 4 to 5 s each on 4 vCPUs (AMD EPYC)."]}}